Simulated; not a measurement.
{"formula": "Ni3PtGa3Al", "space_group": "R3", "property": "relaxed structure and formation energy", "method": {"name": "r²SCAN", "program": "dft", "known_error": "On alloys and other crystals with few anions or none in our tests, it missed measured formation enthalpies by 0.05 eV per atom and volumes by 1.5% on average. Its competing phases and elements may have used any of our builds. Put on one zero, their energies agreed within 0.13 meV per atom in nine of ten, but about one magnetic run in fifty ended in another state."}, "notes": ["A learned potential took the relaxation's first steps, and DFT finished it. No distortion of lower symmetry was looked for, except any that an order of spins or orbitals brings, so the crystal may be unstable against one.", "The values with spin–orbit coupling rest on a further run, with no atom moved. All the others leave it out.", "The hull is built from a list of measured and predicted phases of these elements, in the same method. Most of those were relaxed by a learned potential and then loosely by DFT, which in a few left the potential's cell as it was.", "In our tests the cohesive energies of 22 transition metals missed by 0.4 eV per atom on average, and a compound carries its elements' errors in proportion.", "The states at the Fermi level are averaged over about 0.1 eV.", "Our list of phases has no other structure of this formula, so none was compared."], "structure": {"cell": {"a": 6.62, "c": 8.173}, "sites": [["Ni", "9b", 0.0248, 0.7638, 0], ["Pt", "3a", 0, 0, 0.5203], ["Ga", "9b", 0.1011, 0.4028, 0.4396], ["Al", "3a", 0, 0, 0.2174]], "relaxed_in": "r²SCAN", "before_relaxation": {"source": "a calculated one, made by putting other elements into a structure from the Materials Project or the Crystallography Open Database and relaxing it with the learned potential PET-OMat", "space_group": "R3", "cell": {"a": 6.686, "c": 8.258}, "sites": [["Ni", "9b", 0.0253, 0.7651, 0], ["Pt", "3a", 0, 0, 0.5196], ["Ga", "9b", 0.1009, 0.4028, 0.4392], ["Al", "3a", 0, 0, 0.2182]]}}, "values": {"formation_energy_eV_per_atom": -0.524, "energy_above_hull_meV_per_atom": 55, "cohesive_energy_eV_per_atom": 4.49, "band_gap_eV": 0.0, "states_at_fermi_level_per_eV_per_atom": 0.28, "unenhanced_sommerfeld_coefficient_mJ_per_K2_per_mol_of_atoms": 0.67, "density_g_per_cm3": 9.75, "volume_Å3_per_atom": 12.92, "magnetic_order": "none", "formation_energy_with_spin_orbit_eV_per_atom": -0.518, "band_gap_with_spin_orbit_eV": 0.0, "states_at_fermi_level_with_spin_orbit_per_eV_per_atom": 0.28, "dimensions_of_bonding": 3, "is_polar": true, "nearest_neighbours_Å": {"Ni–Ga": 2.4, "Ni–Al": 2.43, "Pt–Al": 2.48}, "neighbours": {"Ni": "5 Ga at 2.40 to 2.59 Å, 2 Al at 2.43 and 2.61 Å, 4 Ni (2 at 2.86 and 2 at 2.90 Å) and 2 Pt at 2.87 and 2.90 Å", "Pt": "1 Al at 2.48 Å, 6 Ga (3 at 2.49 and 3 at 2.64 Å) and 6 Ni (3 at 2.87 and 3 at 2.90 Å)", "Ga": "5 Ni at 2.40 to 2.59 Å, 2 Pt at 2.49 and 2.64 Å, 2 Al at 2.83 and 3.01 Å and 4 Ga (2 at 2.86 and 2 at 2.91 Å)", "Al": "6 Ni (3 at 2.43 and 3 at 2.61 Å), 1 Pt at 2.48 Å and 6 Ga (3 at 2.83 and 3 at 3.01 Å)"}, "lowest_mixture_of_other_formulas": [{"formula": "NiGa", "space_group": "P6/mmm", "share_of_atoms": 0.75, "formation_energy_eV_per_atom": -0.402, "structure_is_by_analogy": true}, {"formula": "PtAl", "space_group": "P2_13", "share_of_atoms": 0.25, "formation_energy_eV_per_atom": -1.11, "structure_is_from": "the Materials Project"}], "energy_above_that_mixture_meV_per_atom": 55}, "notes_on_the_results": {"notes": ["The formation energy is relative to ferromagnetic fcc Ni, fcc Pt, α-Ga and fcc Al.", "The NiGa in the mixture lies 41 meV per atom below a measured form, which is in space group Pm-3m (COD 1523760).", "No lower state came from starting with parallel spins.", "Its electrons could fill whole bands, but these overlap the next by at least 0.87 eV."]}, "run_times": {"relaxation_and_ground_state": ["The learned potential PET-OMat, first guess at the structure, which DFT may not use (8 atoms): 6 s on 4 vCPUs (Intel Xeon).", "r²SCAN single point, 5 runs (8 atoms): from 12 s (108 k-points, spin-polarised) to 25 s (864 k-points) on 4 vCPUs, summing to 76 s.", "r²SCAN relaxation (8 atoms, 432 k-points, 5 steps): 29 s on 4 vCPUs (Intel Xeon 6975P-C).", "r²SCAN single point with band energies (8 atoms, 432 k-points, bands at 342 k-points): 43 s on 4 vCPUs (Intel Xeon 6975P-C).", "r²SCAN single point with density of states (8 atoms, 6×6×6 k-mesh, 12×12×12 k-mesh for the density of states): 14 s on 4 vCPUs (AMD EPYC 9R05).", "r²SCAN+SOC single point with density of states (8 atoms, 6×6×6 k-mesh, 12×12×12 k-mesh for the density of states): 58 s on 16 vCPUs (AMD EPYC).", "Together these used 27 vCPU-minutes."]}}